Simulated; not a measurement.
{"formula": "CoSe2", "space_group": "Pa-3", "property": "sound speeds, the Debye temperature, and rough estimates of the thermal conductivity", "method": {"name": "Christoffel's equation for sound, starting from the crystal as relaxed in BEEF-vdW", "program": "VASP 6.6.1", "run_in": "BEEF-vdW", "by_quantity": ["Debye temperature, longitudinal speed of sound, transverse speed of sound: BEEF-vdW, from the elastic constants"], "in_general": "The elastic constants, from strained cells in the ground state's own method, give the speeds and the Debye temperature. Cahill's model gives the conductivity of a glass, and Slack's formula a rough one for the crystal, with no scattering calculated and the anharmonicity guessed from Poisson's ratio. In our test on 51 measured crystals, with r²SCAN's elastic constants, Slack's was typically off by a factor of 2.6, either way. The ground state's own program gives the stresses. Our own scripts fit the elastic constants to them, and apply the published formulas.", "caveats": ["The ground state's runs didn't search the filling of the open d or f shell, so a state of lower energy, perhaps with a gap, may have been missed."]}, "structure": {"cell": {"a": 5.924}, "sites": [["Co", "4a", 0, 0, 0], ["Se", "8c", 0.3777, 0.3777, 0.3777]], "relaxed_in": "BEEF-vdW", "starting_structure": "a measured one from the Crystallography Open Database"}, "values": {"longitudinal_sound_speed_of_a_polycrystal_in_km/s": 4.71, "shear_sound_speed_of_a_polycrystal_in_km/s": 2.79, "Debye_mean_of_the_sound_speeds_in_km/s": 3.09, "highest_sound_speed_in_any_direction_in_km/s": 4.79, "lowest_sound_speed_in_any_direction_in_km/s": 2.73, "acoustic_impedance_of_a_polycrystal_in_MRayl": 32.7, "Debye_temperature_from_the_elastic_constants_in_K": 356, "least_lattice_thermal_conductivity_at_300_K_by_Cahill's_model_in_W/(m_K)": 0.79, "lattice_thermal_conductivity_at_300_K_by_Slack's_formula_in_W/(m_K)": null}, "notes_on_the_results": {"notes": ["Sound, from the elastic constants by VASP's BEEF-vdW: in a polycrystal 4.71 km/s lengthwise and 2.79 in shear, from a bulk modulus of 81.9 GPa, a shear modulus of 54.0 GPa and a density of 6.93 g/cm³. Its acoustic impedance is 32.7 MRayl.", "The three waves' speeds in km/s are 4.79, 2.73 and 2.73 along a. Over all directions they range from 2.73 to 4.79.", "Debye temperature: 356 K, from a mean speed of 3.09 km/s, which is over the single crystal's directions and weights the slowest waves most.", "Cahill's model gives 0.79 W/(m K) at 300 K for the conductivity that its lattice would have as a glass, which is roughly the least that it could have.", "In BEEF-vdW it is a metal, whose electrons carry and scatter heat, so Slack's estimate is left out."]}, "run_times": {"this_calculation": ["The learned potential PET-OMat, finite-difference Hessian to precondition DFT's relaxation, 3 runs (12 atoms): 12 s each on 4 vCPUs (AMD EPYC), summing to 36 s.", "VASP, BEEF-vdW relaxation in a fixed cell for the elastic constants, 3 runs (12 atoms, 10×10×10 k-mesh, spin-polarised, 3 steps): 19 min to 2.2 h each on 16 vCPUs, summing to 3.4 h.", "Together these used 54 vCPU-hours."]}}